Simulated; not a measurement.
{"formula": "C10H16Li4N2O10", "space_group": "P-1", "property": "Seebeck coefficient against doping and temperature", "of": {"carriers": "holes"}, "method": {"name": "Boltzmann equation at a constant relaxation time, on r²SCAN's bands with spin–orbit coupling and without rVV10", "program": "The DFT code and BoltzTraP2 26.3.1", "known_error": "In our only tests with gaps over 1 eV in r²SCAN, on three oxides and TiCoSb, whose gaps reach 2.2 eV, it fell short of all 14 measured coefficients, typically by a third. Our checks add no k-points between the lines that a note describes, so a value can occasionally be off by several times what they show, above all where many bands cross near an edge, as in a supercell."}, "notes": ["Each mass is that of one parabolic band with as many holes and the same conductivity or Seebeck coefficient.", "The values without an axis are for grains of all orientations side by side. In so low a symmetry the axes are the conductivity's principal ones, which are found anew at each doping and temperature.", "While one sign of carrier conducts, the coefficient depends on how the relaxation time changes with energy, and not on its length. The second set of values has scattering in proportion to the density of states, which in doped crystals missed measurements by more, nearly always falling short, and sometimes had the wrong sign.", "Doping only moves the Fermi level in the static crystal's bands, which is crude at 10²¹ per cm³. Phonon drag and polarons are left out, and whether the crystal can be so doped or so heated isn't calculated.", "The remaining notes are on the crystal's structure and ground state.", "The gap in r²SCAN+rVV10 is typically 20 to 30% too narrow, by our tests."], "caution": "Some of these results are doubtful; see the notes after them.", "values": {"net_doping_per_cm3": [1e+18, 1e+19, 1e+20, 1e+21], "seebeck_coefficient_microvolt_per_K": {"300 K": [749, 550, 352, 147], "600 K": [789, 590, 391, 191], "900 K": [808, 610, 411, 210]}, "seebeck_coefficient_with_scattering_by_density_of_states_microvolt_per_K": {"300 K": [754, 556, 358, 170], "600 K": [829, 631, 433, 237], "900 K": [843, 644, 446, 244]}, "seebeck_coefficient_by_axis_microvolt_per_K": {"best conducting": {"300 K": [745, 547, 348, 142], "600 K": [767, 568, 369, 165], "900 K": [830, 631, 436, 248]}, "second": {"300 K": [759, 561, 362, 163], "600 K": [829, 631, 433, 235], "900 K": [795, 596, 394, 176]}, "third": {"300 K": [743, 544, 345, 138], "600 K": [763, 564, 365, 158], "900 K": [774, 576, 377, 171]}}, "conductivity_over_relaxation_time_1e18_per_ohm_m_s": {"300 K": [0.0017, 0.017, 0.17, 1.5], "600 K": [0.0011, 0.011, 0.11, 0.98], "900 K": [0.00086, 0.0086, 0.086, 0.8]}, "conductivity_over_relaxation_time_by_axis_1e18_per_ohm_m_s": {"best conducting": {"300 K": [0.0028, 0.027, 0.27, 2.3], "600 K": [0.0016, 0.016, 0.16, 1.4], "900 K": [0.0012, 0.012, 0.12, 1.1]}, "second": {"300 K": [0.0015, 0.015, 0.15, 1.3], "600 K": [0.0012, 0.012, 0.12, 1.1], "900 K": [0.0011, 0.011, 0.11, 0.96]}, "third": {"300 K": [0.00088, 0.0088, 0.087, 0.74], "600 K": [0.0005, 0.005, 0.049, 0.43], "900 K": [0.00034, 0.0034, 0.034, 0.3]}}, "fermi_level_below_the_valence_band_top_eV": {"300 K": [-0.18, -0.12, -0.06, 0.0], "600 K": [-0.4, -0.29, -0.17, -0.04], "900 K": [-0.63, -0.45, -0.28, -0.09]}, "conductivity_mass_in_electron_masses": {"300 K": [16, 17, 17, 19], "600 K": [26, 26, 26, 29], "900 K": [33, 33, 33, 35]}, "seebeck_mass_in_electron_masses": {"300 K": [7.2, 7.2, 7.1, 5.9], "600 K": [4.9, 4.9, 4.9, 4.4], "900 K": [3.8, 3.8, 3.8, 3.5]}, "highest_power_factor_over_relaxation_time_1e10_W_per_m_K2_s": {"300 K": 3.5, "600 K": 3.6, "900 K": 3.5}, "doping_at_that_power_factor_per_cm3": {"300 K": 6e+20, "600 K": 1e+21, "900 K": 1e+21}, "seebeck_coefficient_at_that_power_factor_microvolt_per_K": {"300 K": 196, "600 K": 194, "900 K": 210}, "gap_of_these_bands_eV": 4.87}, "structure": {"cell": {"a": 5.383, "b": 8.376, "c": 8.357, "alpha": 90.74, "beta": 92.82, "gamma": 111.86}, "sites": [["Li", "2i", 0.0876, 0.3043, 0.408], ["Li", "2i", 0.1112, 0.9143, 0.3583], ["C", "2i", 0.0388, 0.0968, 0.01], ["C", "2i", 0.0261, 0.4267, 0.736], ["C", "2i", 0.1561, 0.3676, 0.877], ["C", "2i", 0.3362, 0.0141, 0.7065], ["C", "2i", 0.379, 0.1716, 0.8142], ["O", "2i", 0.0522, 0.6709, 0.389], ["O", "2i", 0.0016, 0.5682, 0.7533], ["O", "2i", 0.1125, 0.9443, 0.6292], ["O", "2i", 0.4563, 0.3236, 0.4282], ["O", "2i", 0.4692, 0.0328, 0.3025], ["N", "2i", 0.1322, 0.1875, 0.8618], ["H", "2i", -0.0658, 0.6124, 0.014], ["H", "2i", 0.1346, 0.8744, 0.9577], ["H", "2i", 0.1932, 0.1468, 0.1088], ["H", "2i", 0.3661, 0.4571, 0.8886], ["H", "2i", 0.4866, 0.2817, 0.7425], ["H", "2i", 0.6164, 0.3759, 0.4978], ["H", "2i", 0.4847, 0.2243, 0.3794], ["H", "2i", 0.5146, 0.1733, 0.9178]], "relaxed_in": "r²SCAN+rVV10", "starting_structure": "a measured one from the Crystallography Open Database"}, "ground_state": {"method": "r²SCAN+rVV10", "program": "dft", "energy_above_hull_meV_per_atom": 122, "magnetic_order": "none"}, "notes_on_the_results": {"notes": ["The holes are so heavy that they may hop rather than move in bands, which the calculation assumes.", "The bands have a gap of 4.87 eV, against a gap of 4.87 eV without spin–orbit coupling.", "Within 0.3 eV of their top, the valence bands have maxima at the zone-boundary point k = (0.5, 0, 0) (one valley). Here k is in the reciprocal axes of the conventional cell. Valleys with a barrier of under 15 meV between them count as one. Where two bands cross, the interpolation can make the crossing look like a valley.", "The sums count the calculated bands' states within 1.2 eV of the band edges, with BoltzTraP2's limit on the Fermi function's argument (fd._FD_XMAX) set to 60. For the second set, our script finds the mean squared velocity at each energy in bins of 0.005 meV, on up to eight randomly shifted k-meshes.", "BoltzTraP2 interpolated the bands from 345 k-points that symmetry leaves distinct, and misses further points near the edges by about 1 meV. The crystal's lattice planes lie up to 8.3 Å apart, so each k-point near a band edge was put on a line of 12 across the zone, at right angles to those planes. As a check, the sums were repeated with lines of half as many, and with a Fourier series that is smoother from one line to the next, each time with other random shifts. That changes the given tables of Seebeck coefficients and conductivities by 1% or less, with a coefficient's size taken as at least 86 μV/K and at most 500.", "The highest power factor is sought among the dopings of 10¹⁷ to 10²¹ per cm³ that give the coefficient the carriers' own sign, and leave the Fermi level within 0.5 eV of the gap. At 900 K it is still rising at one of those limits.", "The remaining notes are on the crystal's structure and ground state.", "The crystal's relaxation moved far from the starting structure.", "Its volume ends 8% smaller than in the measured structure from which it began."]}, "run_times": {"this_property": ["r²SCAN single point, 2 runs (42 atoms): 8 s (32 k-points) and 16 s (126 k-points) on 16 vCPUs (AMD EPYC).", "r²SCAN single point with band energies, 2 runs (42 atoms, 32 k-points): 10 s (bands at 59 k-points) and 17 s (bands at 132 k-points) on 16 vCPUs (AMD EPYC).", "r²SCAN+SOC single point with band energies, 2 runs (42 atoms, 32 k-points): 24 s (bands at 54 k-points) and 39 s (bands at 64 k-points) on 16 vCPUs (AMD EPYC).", "r²SCAN+SOC single point with band energies, 2 runs (42 atoms, 32 k-points): 72 s (bands at 136 k-points) and 1.8 min (bands at 137 k-points) on 16 vCPUs (Intel Xeon).", "BoltzTraP2, band interpolation and Boltzmann transport, 3 runs (42 atoms, 11 bands): from 10 s to 17 s (both of those: 345 irreducible k-points) on 4 vCPUs (AMD EPYC), summing to 41 s.", "BoltzTraP2, band interpolation and search for valleys (42 atoms, 11 bands, 78 irreducible k-points): 2 s on 4 vCPUs (Intel Xeon).", "Together these used 80 vCPU-minutes."]}}